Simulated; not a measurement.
{"formula": "Mn2Fe3Al3", "space_group": "Immm", "property": "altermagnetism and spin splitting", "method": {"name": "r²SCAN", "program": "dft", "known_error": "Its classing of a given order agreed with a second analysis for all 137 antiferromagnets in our tests, so it is as sure as the calculated order and structure."}, "notes": ["These values belong to the calculated collinear order, which may well not be the real one, and another order would have others.", "The remaining notes are on the crystal's structure and ground state.", "r²SCAN puts the magnetic metals Cr, Fe and Co too low in energy beside many of their compounds, so one that has been made can seem unstable, most of all where that element is among its competing phases.", "r²SCAN can give a metal moments that are too large, or that the real one lacks, and can choose the wrong order."], "caution": "The crystal's structure or ground state is in some doubt; see the notes after the results.", "structure": {"cell": {"a": 3.842, "b": 3.604, "c": 15.184}, "sites": [["Mn", "4i", 0, 0, 0.246], ["Fe", "2a", 0, 0, 0], ["Fe", "4j", 0.5, 0, 0.3819], ["Al", "2c", 0.5, 0.5, 0], ["Al", "4j", 0.5, 0, 0.1281]], "relaxed_in": "r²SCAN", "starting_structure": "a calculated one from the Alexandria database"}, "values": {"is_altermagnet": false, "largest_spin_moment_within_a_sphere_μB": 3.37}, "ground_state": {"method": "r²SCAN", "program": "dft", "energy_above_hull_meV_per_atom": 63, "magnetic_order": "antiferromagnetic"}, "notes_on_the_results": {"notes": ["In the calculated order, spins are parallel out to 2.54 Å, and opposed in half of the Mn–Mn pairs at 2.64 Å and in none of the Fe2–Mn pairs at 2.65 Å. An element's sites are numbered as they come in the structure. The real crystal's pattern can be another.", "It isn't an altermagnet, since a translation takes one spin's atoms to the other's, which makes the two spins' bands the same at every k-point. None of the orders that were searched is one.", "The remaining notes are on the crystal's structure and ground state.", "The crystal's relaxation moved far from the starting structure.", "In its magnetic order, a distortion strains the crystal by up to 0.4% and shifts atoms by up to 0.04 Å, which is averaged out in the structure that is given."]}}